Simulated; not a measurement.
{"formula": "Mg2Pt9Au", "space_group": "P4/mmm", "property": "optical response and colour of a metal", "method": {"name": "r²SCAN", "program": "dft", "known_error": "In our tests on 21 metals, its reflectance near 633 nm missed the measured one by 4 percentage points in the median, but by 19 to 28 in copper, TiN and AuAl₂, and in an earlier test by 38 in VN."}, "notes": ["The spectrum is that of independent particles, without local fields or spin–orbit coupling. The free electrons' damping isn't calculated, but taken as 0.1 eV. The transitions between bands are smeared by 0.1 eV, and their lifetimes, which would smooth peaks and dips, are left out.", "A reflectance is a flat surface's at normal incidence, and the colour is that of its mirror reflection in daylight. They and ε are means over polarisations. The film is free-standing and has that mean ε, and the sunlight is AM1.5G. The sphere is far smaller than the wavelength, and a value for a range is a mean over photon energy.", "The lowest plasmon is taken as the first energy at which ε₁ rises through zero with an ε₂ under 2, or under 5 if that zero is sharp."], "structure": {"cell": {"a": 3.934, "c": 11.92}, "sites": [["Mg", "2g", 0, 0, 0.3348], ["Pt", "1c", 0.5, 0.5, 0], ["Pt", "2e", 0, 0.5, 0.5], ["Pt", "2h", 0.5, 0.5, 0.3366], ["Pt", "4i", 0, 0.5, 0.1721], ["Au", "1a", 0, 0, 0]], "relaxed_in": "r²SCAN", "starting_structure": "a calculated one from the Alexandria database"}, "values": {"unscreened_plasma_energy_of_free_electrons_eV": 5.01, "least_unscreened_plasma_energy_over_polarisations_eV": 4.33, "polarisation_of_plasmon_and_onset": "across c", "lowest_plasmon_eV": null, "interband_onset_eV": null, "reflectance_percent": {"450 nm": 63, "550 nm": 65, "633 nm": 71, "650 nm": 71}, "permittivity_at_633_nm": {"ε1": -15, "ε2": 20}, "interband_ε2": {"0.5 eV": 111, "0.75 eV": 84, "1 eV": 56, "1.25 eV": 37, "1.5 eV": 29, "2 eV": 19, "3 eV": 11, "5 eV": 4.7}, "plasmonic_quality_−ε1/ε2_at_633_nm": 0.74, "colour_CIELAB": {"L*": 85, "a*": 1, "b*": 3, "C*": 3}, "sunlight_absorbed_by_an_opaque_piece_percent": 27, "daylight_through_a_10_nm_film_percent": 22, "width_of_hyperbolic_range_eV": 0.0, "absorption_of_a_small_sphere_in_water_um2_per_um3": {"400 to 700 nm": 16, "700 to 1350 nm": 2.9}, "mean_interband_ε2_from_800_to_2500_nm": 60}, "ground_state": {"method": "r²SCAN", "program": "dft", "energy_above_hull_meV_per_atom": 25, "magnetic_order": "none"}, "notes_on_the_results": {"notes": ["The free electrons' plasma energy is 5.01 eV (5.3 across c and 4.3 along c). The plasmon is given for light polarised across c, where the crystal conducts best. That polarisation's ε₁ first rises through zero at 5.84 eV, but with an ε₂ of 4.7 that is too damped to count as a plasmon. With such a loss a zero counts only if its width is under a fifth of its energy, and this one's width is more than that energy. That polarisation has no plasmon up to 24 eV.", "For light polarised across c, the ε₂ of the transitions between bands is already over 1 at 0.3 eV, the lowest energy that is looked at, so no onset is given.", "At 633 nm, depending on the polarisation, it reflects 72% across c and 68% along c, a contrast of 4 points.", "Between 0.5 and 5 eV, a small sphere of it in water absorbs with its most prominent peak at 4.91 eV, where its cross-section for each volume is 96 μm² per μm³ and ε is −2.0 + 4.9i for the polarisation that absorbs most. The sphere's plasmon needs ε₁ near −3.5 and a small ε₂.", "From 5.84 eV to 5.98 eV, ε₁ is negative for one polarisation and positive for another, and that is the widest of several such stretches. But to count as hyperbolic it has to be larger in size than ε₂ in both, and no such range is 0.05 eV wide. Within that stretch it comes nearest at 5.94 eV, where ε is 0.16 + 4.7i across c and −0.16 + 4.5i along c."]}, "run_times": {"this_property": ["r²SCAN single point with independent-particle optics (12 atoms, 324 k-points, 162-point k-mesh for the optics, 205 bands, k·p interpolation between the k-points): 5.6 min on 4 vCPUs (Intel Xeon)."]}}